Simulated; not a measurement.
{"formula": "BaRuZnGa2", "space_group": "P4/mmm", "property": "optical response and colour of a metal", "method": {"name": "r²SCAN", "program": "dft", "known_error": "In our tests on 21 metals, its reflectance near 633 nm missed the measured one by 4 percentage points in the median, but by 19 to 28 in copper, TiN and AuAl₂, and in an earlier test by 38 in VN."}, "notes": ["The spectrum is that of independent particles, without local fields or spin–orbit coupling. The free electrons' damping isn't calculated, but taken as 0.1 eV. The transitions between bands are smeared by 0.1 eV, and their lifetimes, which would smooth peaks and dips, are left out.", "A reflectance is a flat surface's at normal incidence, and the colour is that of its mirror reflection in daylight. They and ε are means over polarisations. The film is free-standing and has that mean ε, and the sunlight is AM1.5G. The sphere is far smaller than the wavelength, and a value for a range is a mean over photon energy.", "The lowest plasmon is taken as the first energy at which ε₁ rises through zero with an ε₂ under 2, or under 5 if that zero is sharp. The strongest peak of energy loss can lie far higher."], "structure": {"cell": {"a": 4.805, "c": 4.948}, "sites": [["Ba", "1a", 0, 0, 0], ["Ru", "1d", 0.5, 0.5, 0.5], ["Zn", "1c", 0.5, 0.5, 0], ["Ga", "2e", 0, 0.5, 0.5]], "relaxed_in": "r²SCAN", "starting_structure": "a calculated one from the Open Quantum Materials Database"}, "values": {"unscreened_plasma_energy_of_free_electrons_eV": 3.28, "least_unscreened_plasma_energy_over_polarisations_eV": 3.14, "polarisation_of_plasmon_and_onset": "none, as they are those of the mean ε", "lowest_plasmon_eV": 0.86, "interband_onset_eV": 0.88, "width_of_clear_window_above_plasmon_eV": 0.02, "reflectance_percent": {"450 nm": 44, "550 nm": 41, "633 nm": 41, "650 nm": 41}, "permittivity_at_633_nm": {"ε1": 14, "ε2": 11}, "interband_ε2": {"0.5 eV": 0.74, "0.75 eV": 0.92, "1 eV": 1.1, "1.25 eV": 1.5, "1.5 eV": 4.2, "2 eV": 11, "3 eV": 15, "5 eV": 7.7}, "colour_CIELAB": {"L*": 70, "a*": 0, "b*": -3, "C*": 3}, "sunlight_absorbed_by_an_opaque_piece_percent": 61, "daylight_through_a_10_nm_film_percent": 31, "width_of_hyperbolic_range_eV": 0.0, "absorption_of_a_small_sphere_in_water_um2_per_um3": {"400 to 700 nm": 9.6, "700 to 1350 nm": 2.4}, "mean_interband_ε2_from_800_to_2500_nm": 1.6}, "ground_state": {"method": "r²SCAN", "program": "dft", "energy_above_hull_meV_per_atom": 0, "magnetic_order": "none"}, "notes_on_the_results": {"notes": ["The free electrons' plasma energy is 3.28 eV (3.4 across c and 3.1 along c). With the transitions between bands, the lowest plasmon lies at 0.86 eV, where the mean ε₁ rises through zero and ε₂, with the free electrons' part, is 2.7. With such a loss a zero counts only if its width is under a fifth of its energy, and this one's width is 0.15 eV, which depends on the assumed damping. By axis, the lowest plasmons are: 0.84 eV across c and 0.90 eV along c.", "Up to 8 eV, the mean ε₂ of the transitions between bands has local peaks of 15 at 2.8 eV and 15 at 4.1 eV. It first reaches 1 at 0.88 eV. It stays under 1 from the plasmon up to 0.88 eV, which is a clear window of 0.02 eV, less than the transitions are smeared by.", "Between 0.5 and 5 eV, a small sphere of it in water absorbs with its most prominent peak at 0.79 eV, where its cross-section for each volume is 27 μm² per μm³ and ε is −3.7 + 2.2i for the polarisation that absorbs most. By 5 eV that cross-section has risen further, to 68. The sphere's plasmon needs ε₁ near −3.5 and a small ε₂."]}, "run_times": {"this_property": ["r²SCAN single point with independent-particle optics (5 atoms, 500 k-points, 43 empty bands): 16 min on 4 vCPUs (AMD EPYC)."]}}